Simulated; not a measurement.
{"formula": "C11H7NO6", "space_group": "P-1", "property": "effective masses", "method": {"name": "r²SCAN+rVV10 without spin–orbit coupling or phonons, as the bare bands' conductivity masses, averaged over each edge's carriers at 300 K", "program": "The DFT code and BoltzTraP2 26.3.1"}, "notes": ["A carrier's mass is the harmonic mean over directions.", "The distance to the next band is the least at one k-point, among the states within 0.1 eV of the edge.", "Coordinates of k are in the reciprocal axes of the conventional cell.", "The remaining notes are on the crystal's structure and ground state.", "In a crystal of molecules, the gap in r²SCAN+rVV10 was typically 35 to 45% narrower than by G₀W₀ in our tests."], "values": {"electron_mass_mₑ": 6.2, "electron_masses_by_direction_mₑ": {"at 14° from b": 2.5, "at 17° from c": 20, "at 17° from the normal to the bc plane": 25}, "electron_density_of_states_mass_mₑ": 7.9, "effective_density_of_conduction_states_at_300_K_per_cm3": 5.6e+20, "conduction_bottom_at": "near k = (0.24, 0.06, −0.01)", "distance_to_the_next_conduction_band_eV": 0.1, "hole_mass_mₑ": 4.9, "hole_masses_by_direction_mₑ": {"at 5° from [1−10]": 2.6, "at 11° from [110]": 5.1, "at 5° from the normal to the ab plane": 32}, "hole_density_of_states_mass_mₑ": 6.2, "effective_density_of_valence_states_at_300_K_per_cm3": 3.9e+20, "valence_top_at": "zone-boundary point k = (0.5, 0, 0.5)", "distance_to_the_next_valence_band_eV": 0.24}, "structure": {"cell": {"a": 7.27, "b": 7.832, "c": 10.051, "alpha": 72.13, "beta": 70.84, "gamma": 67.64}, "sites": [["C", "2i", 0.0026, 0.2453, 0.2396], ["C", "2i", 0.0383, 0.3877, 0.7444], ["C", "2i", 0.0849, 0.533, 0.1428], ["C", "2i", 0.1214, 0.6808, 0.6307], ["C", "2i", 0.1477, 0.4948, 0.6249], ["C", "2i", 0.2088, 0.7998, 0.5134], ["C", "2i", 0.2222, 0.6226, 0.0196], ["C", "2i", 0.2668, 0.4382, 0.4944], ["C", "2i", 0.3202, 0.7393, 0.386], ["C", "2i", 0.3385, 0.8879, 0.9282], ["C", "2i", 0.3482, 0.5576, 0.3758], ["H", "2i", 0.0433, 0.2481, 0.745], ["H", "2i", 0.189, 0.939, 0.5246], ["H", "2i", 0.3066, 0.908, 0.8252], ["H", "2i", 0.2943, 1.0218, 0.9595], ["H", "2i", 0.3859, 0.8329, 0.295], ["H", "2i", 0.437, 0.5058, 0.2782], ["H", "2i", 0.4997, 0.8099, 0.9245], ["O", "2i", 0.0269, 0.0933, 0.2196], ["O", "2i", 0.1024, 0.3602, 0.1304], ["O", "2i", 0.2135, 0.7845, 0.0404], ["O", "2i", 0.3198, 0.12, 0.586], ["O", "2i", 0.3309, 0.2239, 0.3582], ["O", "2i", 0.3271, 0.5525, 0.9162], ["N", "2i", 0.3083, 0.2474, 0.4786]], "relaxed_in": "r²SCAN+rVV10", "starting_structure": "a measured one from the Crystallography Open Database"}, "ground_state": {"method": "r²SCAN+rVV10", "program": "dft", "energy_above_hull_meV_per_atom": 374, "magnetic_order": "none"}, "notes_on_the_results": {"notes": ["The remaining notes are on the crystal's structure and ground state.", "Its volume ends 6% smaller than in the measured structure from which it began. The calculation leaves out thermal and zero-point expansion."], "on_the_method": {"known_error": "We have no test on crystals of molecules or on bands as narrow as its electrons' and holes', whose masses depend strongly on the functional, and whose real carriers often hop as small polarons."}}, "run_times": {"this_property": ["r²SCAN+rVV10 single point with band energies, 6 runs (50 atoms, 24 k-points): from 6 s (bands at 2 k-points) to 37 s (bands at 320 k-points) on 16 vCPUs, summing to 2.5 min.", "BoltzTraP2, band interpolation and Boltzmann transport (50 atoms, 4 bands, 589 irreducible k-points): 5 s on 4 vCPUs (AMD EPYC).", "Together these used 41 vCPU-minutes."]}}